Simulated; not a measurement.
{"formula": "ZrV2", "space_group": "I4_1/amd", "property": "the elastic constants, and the bulk, shear and Young's moduli, in a hybrid", "method": {"name": "small strains in a hybrid, starting from the crystal as relaxed in B3LYP", "program": "dft", "run_in": "B3LYP", "as_run": ["There are no reliable elastic constants in B3LYP. A cell loses over half of its gap, as it does where the electrons end in another state."], "in_general": "The crystal is strained slightly along each independent direction, in the hybrid that relaxed it and its own magnetic order. Each cell's atoms are relaxed on a coarse k-mesh, and r²SCAN's change of stress on a fine one corrects for that, except in a magnetic or correlated insulator, or where a strain nearly closes r²SCAN's gap. The moduli are Hill's means at 0 K. The DFT code relaxes the crystal and each strained cell's atoms, and gives the stresses. Our own scripts combine them and fit the constants."}, "caution": "Some of these results are doubtful; see the notes after them.", "structure": {"origin_choice": 2, "cell": {"a": 5.853, "c": 6.304}, "sites": [["Zr", "4a", 0, 0.75, 0.125], ["V", "8d", 0, 0, 0.5]], "relaxed_in": "B3LYP", "starting_structure": "a measured one from the Crystallography Open Database"}, "values": {"bulk_modulus_in_GPa": null, "shear_modulus_in_GPa": null, "Young's_modulus_in_GPa": null}, "notes_on_the_results": {"notes": ["There are no reliable elastic constants in B3LYP. A cell loses over half of its gap, as it does where the electrons end in another state.", "A linear fit to the stresses all the same gives, in GPa, C₁₁ = 200, C₁₂ = 53.4, C₁₃ = 66.2, C₃₃ = 189, C₄₄ = 37.0, C₆₆ = 52.7 (atoms relaxed under strains of about 1%, x along a and y in the plane of a and b). Hill's mean of those gives a bulk modulus of 107 GPa and a shear modulus of 50.4 GPa. These numbers may be far off, and don't count as results."]}, "run_times": {"this_calculation": ["B3LYP relaxation in a fixed cell for the elastic constants, 5 runs (6 atoms, 5×5×5 k-mesh, spin-polarised, 3 steps): 2.6 to 7.4 min each on 16 vCPUs, summing to 25 min."]}}